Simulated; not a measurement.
{"material": "amorphous SiO₂/largely crystalline HfO₂ with an oxide layer of 50% Be and 50% Ga", "family": "dipole layers between amorphous silica and largely crystalline hafnia", "design": {"dopant": "Be", "codopant": "Ga", "share": 50}, "added_cations_1e14_per_cm2": {"Be": 3.63, "Ga": 3.63}, "method": "Learned potentials made this structure. NEP89 quenched the two films, and PET-MAD relaxed them, and then, with every mass set to 25 u, melted the middle of the stack at 5000 K, held it at 3200 K for 4.5 ps, cooled it to 1400 K in 9 ps and then to 100 K, and relaxed it. r²SCAN at 500 eV (PAW, Γ point, dipole correction) then relaxed it for up to 12 steps, towards 0.12 eV/Å. Atoms tagged 0 stayed where the potentials put them, and those tagged 2 moved as one body. The undoped stacks' and crystalline oxides' values were calculated beforehand in the DFT code, with the same PAW files. A threshold shift is the vacuum step of a blank, which is the same stack with a layer of HfO₂, less this stack's.", "check_against_measurements": "This method missed its check: for six elements, differences between mean shifts were 0.32 V off, where 0.25 was allowed and predicting no change gives 0.44. That supports a large change's direction, and not its size. The other quantities are unchecked. No measured shift was compared for Be. No measured shift was compared for Ga.", "limits": "There is no silicon channel, gate metal or fixed charge, and the layer was put at the interface by hand. The potentials have no explicit long-range electrostatics. PET-MAD's energies favour large dipoles more than r²SCAN's do, so it probably exaggerates differences between layers. The slab's free faces can set its gap. The melt's height is fixed by an assumed volume for each oxide, which the added thickness mostly repeats.", "note": "This is one small glass. Its step scatters from glass to glass by 0.6 to 1.2 V, depending on the layer, so only the mean of many is a prediction. A state's shares are as the DFT code divides it among the atoms, and another division would give other shares.", "zero_of_the_shifts": "The blank only adds HfO₂ to HfO₂, which should shift nothing, yet its vacuum step lies 0.26 ± 0.05 V from that of the stack with no layer, for an unknown cause. So the zero of these shifts is unsure by about that much, and those from the blank were mostly more negative than the measured ones.", "threshold_shift_of_all_cells_V": {"mean": 0.03, "standard_error": 0.076, "cells": 126, "mean_from_the_stack_with_no_layer": 0.293}, "r2SCAN": {"vacuum_step_hafnia_less_silica_eV": -1.808, "slab_gap_eV": 4.37, "highest_filled_state_shares": {"Si": 0.01, "O": 0.94, "Hf": 0.01, "Ga": 0.02, "Be": 0.02}, "lowest_empty_state_shares": {"Si": 0.0, "O": 0.4, "Hf": 0.6, "Ga": 0.0, "Be": 0.0}, "threshold_shift_V": -0.166, "largest_force_left_eV_per_angstrom": 0.062, "dopants": {"Be": {"effective_coordination_number": 3.21, "oxygen_bond_angstrom": 1.599, "share_of_its_oxygens_on_Si": 0.3, "share_of_its_oxygens_on_Hf": 0.4}, "Ga": {"effective_coordination_number": 3.9, "oxygen_bond_angstrom": 1.853, "share_of_its_oxygens_on_Si": 0.56, "share_of_its_oxygens_on_Hf": 0.38}}, "Si_O_Si_bridges": 41, "oxygens_on_one_Si": 14, "O_O_bonds": 0}, "structure_from_the_learned_potentials": {"cell_angstrom": [10.5, 10.5, 28.0], "elements": "Si Si O O O Si O Si Si O O Si O O Si O O O O O O Si O O Si Si Si Si O O O Si O O O O Si O Si O O O O O Si O O O Si O O Si O Si O O Si O O O Si O Si O O O O O Si O Si O O O O Hf O Hf O Hf O O Hf O Hf Hf O O Hf O O O Hf O Hf O Hf O O O Hf O Hf O Hf Hf O Hf O O O O O O O O O O O O Hf O O O O Hf Hf O O Hf O O O Hf Hf Hf O Hf O O Hf O O O O O O Ga Ga Be Be O O Ga O O Be Be O Ga O O", "tags": "011011000100011110110110101111011001110111111100100100111010000011000100212111112222122221121212211111221112212111212121221212121222212221112211111111111111111111", "positions_angstrom": [[5.265, 9.789, 6.153], [7.482, 5.774, 9.157], [8.938, 7.698, 15.798], [4.364, 3.748, 6.558], [8.408, 5.043, 10.28], [7.896, 6.499, 15.781], [2.082, 4.79, 7.209], [4.171, 7.804, 8.166], [0.012, 1.104, 6.88], [3.107, 7.246, 11.936], [4.382, 6.175, 7.886], [0.307, 8.926, 5.888], [2.952, 1.602, 7.363], [1.41, 1.131, 11.835], [9.699, 7.518, 11.161], [0.121, 2.582, 13.567], [3.631, 6.54, 14.622], [5.263, 8.869, 7.531], [10.054, 3.294, 11.139], [8.903, 1.016, 12.488], [6.665, 4.502, 8.679], [4.06, 8.35, 11.317], [1.774, 2.925, 9.096], [0.81, 10.486, 5.992], [9.592, 1.287, 13.94], [8.231, 9.89, 6.125], [2.72, 5.182, 14.13], [6.686, 7.045, 11.654], [2.439, 4.22, 15.396], [0.116, 0.172, 14.586], [0.596, 0.721, 8.378], [6.846, 4.783, 13.759], [9.404, 7.179, 19.026], [3.448, 6.298, 5.517], [4.139, 8.991, 5.227], [8.25, 7.392, 11.915], [2.95, 0.73, 11.403], [7.023, 2.486, 10.397], [2.056, 1.378, 8.696], [5.827, 4.486, 15.071], [9.39, 8.182, 9.706], [3.806, 4.413, 13.143], [6.545, 6.746, 10.045], [6.253, 5.829, 12.65], [9.971, 4.715, 10.244], [2.016, 3.63, 11.652], [1.498, 8.148, 5.097], [10.365, 4.466, 8.685], [0.8, 2.648, 12.092], [6.758, 9.815, 5.467], [2.825, 8.132, 7.308], [5.926, 3.356, 9.619], [8.307, 6.558, 7.978], [2.994, 7.885, 5.7], [4.019, 8.206, 9.703], [2.927, 0.619, 9.788], [3.663, 3.522, 11.806], [8.932, 0.849, 6.517], [0.201, 8.356, 12.072], [9.318, 9.075, 5.199], [3.603, 5.219, 6.778], [0.397, 2.699, 6.77], [4.455, 2.186, 7.165], [5.073, 0.924, 6.328], [4.7, 3.936, 10.603], [0.046, 6.082, 10.901], [5.297, 2.321, 8.564], [10.45, 8.149, 7.307], [1.056, 3.74, 7.878], [5.599, 8.232, 11.861], [9.045, 8.014, 8.136], [8.076, 9.159, 7.558], [2.212, 5.779, 22.843], [0.617, 10.091, 17.165], [9.208, 5.779, 22.839], [9.446, 8.608, 17.524], [5.599, 7.324, 18.952], [4.079, 6.012, 18.825], [1.37, 5.792, 13.543], [7.348, 0.908, 18.732], [9.201, 2.97, 22.899], [2.206, 0.529, 22.849], [0.459, 1.821, 22.477], [0.462, 0.567, 20.893], [9.208, 3.558, 17.543], [9.214, 9.658, 21.379], [9.212, 0.53, 22.851], [0.458, 3.294, 21.091], [3.96, 7.069, 22.475], [3.91, 1.905, 11.989], [5.605, 2.043, 18.697], [5.709, 8.219, 22.902], [7.437, 6.296, 18.905], [5.705, 0.529, 22.835], [2.306, 8.629, 17.74], [7.467, 0.562, 20.893], [2.21, 4.407, 21.372], [9.142, 4.642, 19.236], [0.488, 2.146, 16.89], [2.088, 2.019, 18.952], [5.493, 3.106, 16.813], [5.759, 10.006, 19.195], [9.205, 4.404, 21.373], [7.446, 5.815, 20.893], [0.577, 6.07, 18.78], [3.862, 0.995, 18.837], [9.209, 2.011, 18.859], [5.702, 4.409, 21.376], [2.212, 2.971, 22.9], [7.973, 5.402, 17.061], [2.21, 8.221, 22.901], [5.632, 1.51, 15.531], [2.162, 9.951, 19.273], [2.353, 0.598, 15.215], [7.464, 8.54, 21.09], [9.225, 9.999, 19.134], [5.705, 5.777, 22.854], [7.181, 10.439, 16.964], [3.948, 0.56, 20.888], [0.364, 4.72, 17.265], [5.71, 9.65, 21.372], [5.702, 2.969, 22.9], [2.289, 4.666, 19.038], [3.961, 8.536, 21.082], [0.696, 7.522, 17.288], [3.954, 1.82, 22.469], [2.085, 3.508, 17.237], [3.957, 3.283, 21.074], [5.818, 4.827, 19.249], [7.459, 7.068, 22.477], [0.462, 8.54, 21.08], [0.464, 5.816, 20.888], [7.452, 3.289, 21.08], [0.417, 0.872, 18.782], [0.462, 7.073, 22.471], [2.211, 9.657, 21.374], [3.964, 5.812, 20.891], [5.7, 8.757, 17.375], [4.286, 4.817, 17.148], [3.915, 7.449, 17.162], [7.455, 1.823, 22.471], [9.215, 8.219, 22.903], [2.319, 7.219, 19.171], [3.687, 2.213, 17.051], [7.532, 8.114, 17.929], [7.438, 2.568, 17.114], [4.661, 9.132, 15.195], [4.875, 6.002, 15.816], [1.548, 7.468, 12.862], [0.874, 0.775, 15.974], [3.564, 8.195, 14.624], [8.072, 5.592, 14.467], [7.308, 3.426, 13.111], [4.138, 0.377, 15.568], [3.913, 10.092, 17.386], [6.341, 7.101, 15.945], [1.554, 10.068, 14.352], [7.249, 1.176, 15.871], [8.512, 1.549, 15.076], [8.057, 2.452, 11.818], [3.52, 9.81, 11.871], [2.135, 8.665, 14.213]]}, "structure_after_r2SCAN": {"cell_angstrom": [10.5, 10.5, 28.0], "elements": "Si Si O O O Si O Si Si O O Si O O Si O O O O O O Si O O Si Si Si Si O O O Si O O O O Si O Si O O O O O Si O O O Si O O Si O Si O O Si O O O Si O Si O O O O O Si O Si O O O O Hf O Hf O Hf O O Hf O Hf Hf O O Hf O O O Hf O Hf O Hf O O O Hf O Hf O Hf Hf O Hf O O O O O O O O O O O O Hf O O O O Hf Hf O O Hf O O O Hf Hf Hf O Hf O O Hf O O O O O O Ga Ga Be Be O O Ga O O Be Be O Ga O O", "tags": "011011000100011110110110101111011001110111111100100100111010000011000100212111112222122221121212211111221112212111212121221212121222212221112211111111111111111111", "positions_angstrom": [[5.265, 9.789, 6.153], [7.505, 5.761, 9.164], [9.486, 7.852, 15.791], [4.364, 3.748, 6.558], [8.452, 5.052, 10.286], [8.418, 6.669, 15.748], [2.082, 4.79, 7.209], [4.171, 7.804, 8.166], [0.012, 1.104, 6.88], [3.263, 7.306, 11.968], [4.382, 6.175, 7.886], [0.307, 8.926, 5.888], [2.952, 1.602, 7.363], [1.549, 1.263, 11.766], [9.841, 7.594, 11.149], [0.425, 2.756, 13.551], [4.068, 6.672, 14.598], [5.263, 8.869, 7.531], [10.195, 3.376, 11.138], [9.206, 1.125, 12.514], [6.665, 4.502, 8.679], [4.175, 8.413, 11.303], [1.773, 2.924, 9.098], [0.81, 10.486, 5.992], [9.981, 1.416, 13.926], [8.231, 9.89, 6.125], [3.103, 5.329, 14.166], [6.832, 7.152, 11.648], [2.952, 4.388, 15.463], [0.59, 0.37, 14.569], [0.596, 0.721, 8.378], [7.249, 4.945, 13.743], [10.014, 7.388, 19.016], [3.448, 6.298, 5.517], [4.139, 8.991, 5.227], [8.387, 7.537, 11.895], [3.073, 0.801, 11.355], [7.118, 2.484, 10.429], [2.056, 1.378, 8.696], [6.277, 4.651, 15.076], [9.471, 8.21, 9.686], [4.061, 4.473, 13.128], [6.626, 6.77, 10.067], [6.506, 5.955, 12.703], [10.024, 4.773, 10.236], [2.202, 3.778, 11.611], [1.498, 8.148, 5.097], [10.365, 4.466, 8.685], [0.996, 2.791, 12.039], [6.758, 9.815, 5.467], [2.825, 8.132, 7.308], [6.007, 3.32, 9.615], [8.307, 6.558, 7.978], [2.994, 7.885, 5.7], [4.067, 8.225, 9.7], [2.991, 0.64, 9.751], [3.83, 3.598, 11.798], [8.932, 0.849, 6.517], [0.384, 8.382, 12.065], [9.318, 9.075, 5.199], [3.603, 5.219, 6.778], [0.397, 2.699, 6.77], [4.455, 2.186, 7.165], [5.073, 0.924, 6.328], [4.843, 3.989, 10.591], [0.114, 6.125, 10.886], [5.297, 2.321, 8.564], [10.45, 8.149, 7.307], [1.056, 3.74, 7.878], [5.722, 8.321, 11.833], [9.045, 8.014, 8.136], [8.076, 9.159, 7.558], [2.831, 6.037, 22.852], [1.187, 10.28, 17.156], [9.827, 6.037, 22.848], [10.041, 8.784, 17.502], [6.188, 7.546, 18.979], [4.677, 6.219, 18.832], [1.694, 5.91, 13.697], [7.921, 1.134, 18.735], [9.82, 3.228, 22.908], [2.826, 0.787, 22.858], [1.078, 2.079, 22.486], [1.082, 0.825, 20.902], [9.762, 3.763, 17.568], [9.833, 9.916, 21.388], [9.832, 0.788, 22.86], [1.077, 3.552, 21.1], [4.579, 7.327, 22.484], [4.037, 1.97, 11.949], [6.169, 2.247, 18.704], [6.328, 8.477, 22.911], [8.038, 6.487, 18.903], [6.324, 0.787, 22.844], [2.904, 8.831, 17.724], [8.086, 0.82, 20.902], [2.83, 4.665, 21.381], [9.692, 4.866, 19.25], [1.055, 2.325, 16.899], [2.664, 2.228, 18.977], [6.042, 3.278, 16.788], [6.36, 10.223, 19.223], [9.824, 4.662, 21.382], [8.065, 6.073, 20.902], [1.187, 6.296, 18.789], [4.44, 1.191, 18.83], [9.79, 2.224, 18.879], [6.322, 4.667, 21.385], [2.831, 3.229, 22.909], [8.559, 5.589, 17.034], [2.829, 8.479, 22.91], [6.147, 1.635, 15.536], [2.777, 10.168, 19.258], [2.85, 0.736, 15.215], [8.083, 8.798, 21.099], [9.833, 10.201, 19.128], [6.324, 6.035, 22.863], [7.709, 10.606, 16.988], [4.567, 0.818, 20.897], [0.944, 4.894, 17.34], [6.33, 9.908, 21.381], [6.321, 3.227, 22.909], [2.899, 4.894, 19.081], [4.58, 8.794, 21.091], [1.306, 7.709, 17.272], [4.574, 2.078, 22.478], [2.66, 3.696, 17.299], [4.576, 3.541, 21.083], [6.431, 5.058, 19.259], [8.078, 7.326, 22.486], [1.082, 8.798, 21.089], [1.083, 6.074, 20.897], [8.071, 3.547, 21.09], [0.994, 1.074, 18.776], [1.082, 7.331, 22.48], [2.83, 9.915, 21.383], [4.583, 6.07, 20.9], [6.305, 8.926, 17.424], [4.851, 4.999, 17.175], [4.499, 7.618, 17.158], [8.074, 2.081, 22.48], [9.834, 8.477, 22.912], [2.923, 7.452, 19.171], [4.244, 2.397, 17.066], [8.134, 8.298, 17.941], [7.988, 2.775, 17.144], [5.038, 9.254, 15.066], [5.343, 6.214, 15.808], [1.737, 7.566, 12.942], [1.397, 0.986, 15.962], [3.942, 8.317, 14.528], [8.493, 5.782, 14.405], [7.709, 3.593, 13.082], [4.65, 0.49, 15.516], [4.538, 10.274, 17.366], [6.867, 7.267, 15.975], [2.002, 10.206, 14.389], [7.713, 1.262, 15.859], [8.958, 1.655, 15.107], [8.269, 2.492, 11.79], [3.635, 9.882, 11.835], [2.467, 8.768, 14.227]]}, "run_times": ["melt and quench of 2 cells with the learned potential PET-MAD, 64 runs (162 atoms): 2,162 to 5,181 s each on 4 vCPUs (AMD EPYC, Intel Xeon).", "r²SCAN relaxation, 127 runs (162 atoms): 99 to 544 s each on 16 vCPUs (AMD EPYC, Intel Xeon).", "HSE06 single point, 4 runs (162 atoms): 390 to 727 s each on 16 vCPUs (AMD EPYC, Intel Xeon)."]}